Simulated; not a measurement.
{"formula": "ZrSnSeS3", "space_group": "Pmn2_1", "property": "electric field gradients and quadrupole couplings", "method": {"name": "r²SCAN+rVV10", "program": "dft", "known_error": "In our tests on 74 crystals, 83 quadrupole couplings of various elements lay typically 10% from the measured ones, and within 25% four times in five, though small ones can be far off."}, "notes": ["The gradients are for atoms at rest. Vzz is the tensor's principal value of largest size. A coupling is the size of eQVzz/h, for the isotope's tabulated quadrupole moment Q (Stone, IAEA, INDC(NDS)-0833, 2021). A site's number counts its element's sites in the structure's order.", "Spin–orbit coupling is left out, which can move the gradients at and beside Sn. In our tests it moved some heavy elements' by next to nothing, and Bi's in Bi₂Se₃ by over half."], "caution": "The crystal's structure or ground state is in some doubt; see the notes after the results.", "values": {"sites": {"Zr": {"Vzz_1e21_V_per_m2": 5.35, "asymmetry": 0.1, "isotope": "91Zr", "quadrupole_coupling_size_MHz": 22.7, "highest_NQR_line_MHz": 6.81}, "Sn": {"Vzz_1e21_V_per_m2": 6.03, "asymmetry": 0.12}, "Se": {"Vzz_1e21_V_per_m2": -20.7, "asymmetry": 0.31}, "S1": {"Vzz_1e21_V_per_m2": 7.09, "asymmetry": 0.21, "Vzz_axis": "towards a neighbouring Sn", "isotope": "33S", "quadrupole_coupling_size_MHz": 11.9, "highest_NQR_line_MHz": 5.99}, "S2": {"Vzz_1e21_V_per_m2": -8.51, "asymmetry": 0.66, "Vzz_axis": "towards a neighbouring Zr", "isotope": "33S", "quadrupole_coupling_size_MHz": 14.3, "highest_NQR_line_MHz": 7.64}, "S3": {"Vzz_1e21_V_per_m2": 6.81, "asymmetry": 0.08, "Vzz_axis": "towards a neighbouring Sn", "isotope": "33S", "quadrupole_coupling_size_MHz": 11.4, "highest_NQR_line_MHz": 5.72}}}, "structure": {"cell": {"a": 3.7, "b": 6.507, "c": 12.041}, "sites": [["Zr", "2a", 0, 0.0716, 0], ["Sn", "2a", 0, 0.4187, 0.4822], ["Se", "2a", 0, 0.4083, 0.8558], ["S", "2a", 0, 0.0767, 0.3732], ["S", "2a", 0, 0.7301, 0.1083], ["S", "2a", 0, 0.7543, 0.6104]], "relaxed_in": "r²SCAN+rVV10", "starting_structure": "a calculated one from the Open Quantum Materials Database"}, "ground_state": {"method": "r²SCAN+rVV10", "program": "dft", "energy_above_hull_meV_per_atom": 79, "magnetic_order": "none"}, "notes_on_the_results": {"notes": ["By Löwdin's projections, S1's p orbital along the axis of Vzz holds 1.44 electrons, and the two across it 1.61 each on average; S2's p orbital along the axis of Vzz holds 1.66 electrons, and the two across it 1.47 each on average; S3's p orbital along the axis of Vzz holds 1.46 electrons, and the two across it 1.60 each on average. These counts move charge from anions to cations, so they compare only between sites with like neighbours, and to about 0.03 electron. In our tests an imbalance of under 0.2 electron followed the gradient poorly.", "The remaining notes are on the crystal's structure and ground state.", "In r²SCAN+rVV10, a gap as narrow as this crystal's is often half the real one, or less."]}, "run_times": {"this_property": ["r²SCAN+rVV10 single point with electric field gradients (12 atoms, 150 k-points): 30 s on 4 vCPUs (AMD EPYC).", "r²SCAN+rVV10 single point (12 atoms, 150 k-points): 40 s on 4 vCPUs (AMD EPYC).", "Together these used 4.7 vCPU-minutes."]}}